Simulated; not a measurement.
{"formula": "Ta2VB4", "space_group": "Immm", "property": "Bader charges", "method": {"name": "r²SCAN, with Bader's analysis of the density", "program": "our DFT code", "known_error": "In our tests on over 100 crystals, our DFT code's and VASP's mean charges of an element differed by 0.01 e in the median, and by about 0.3 e at most, in perchlorates, where our DFT code's match a calculation with all the electrons."}, "notes": ["Sites are numbered by element in the order of the structure's list, and are given only where an element's atoms differ by 0.05 e or more.", "A Bader charge is not an oxidation state: in a salt it's usually smaller, and in an alloy it also counts how the atoms share the space.", "Our own script averages the atoms' charges, and gives any maximum of the density on a bond between two like atoms of a non-metal or metalloid to those atoms.", "Electrons between the atoms, as in an electride, count as an atom's unless the density has a maximum there.", "The values leave out spin–orbit coupling."], "caution": "The crystal's structure or ground state is in some doubt; see the notes after the results.", "values": {"mean_charges_e": {"Ta": 1.13, "V": 1.3, "B": -0.89}, "charges_of_unlike_sites_e": {"B1": -1.05, "B2": -0.74}, "mean_basin_volumes_Å3": {"Ta": 12.6, "V": 8.6, "B": 8.7}}, "structure": {"cell": {"a": 3.081, "b": 3.226, "c": 13.823}, "sites": [["Ta", "4i", 0, 0, 0.1836], ["V", "2b", 0, 0.5, 0.5], ["B", "4i", 0, 0, 0.3708], ["B", "4j", 0.5, 0, 0.4383]], "relaxed_in": "r²SCAN", "starting_structure": "a calculated one from the Open Quantum Materials Database"}, "ground_state": {"method": "r²SCAN", "program": "our DFT code", "energy_above_hull_meV_per_atom": 50, "magnetic_order": "ferromagnetic", "kind_of_order_is_decided_in_this_method": false}, "notes_on_the_results": {"notes": ["The remaining notes are on the crystal's structure and ground state.", "The magnetic order is undecided, since the lowest states are too close to rank with confidence. DFT often gives a metal weak moments that the real one lacks, so this one's may not be real."]}, "run_times": {"this_property": ["Our DFT code, r²SCAN single point with Bader charges (7 atoms, 1,280 k-points, spin-polarised): 34 s on 16 vCPUs (AMD EPYC)."]}}